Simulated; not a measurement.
{"material": "amorphous Si₇₈Mg₂₂ oxynitride with 62% N", "family": "silicate glasses and oxynitrides", "design": {"base": "Si", "second": "Mg", "second_percent": 22, "third": null, "third_percent": 0, "fourth": null, "fourth_percent": 0, "nitrogen": 62}, "nominal_atomic_percent": {"Mg": 9.33, "N": 35.72, "O": 21.89, "Si": 33.07}, "method": "One cell of this glass, which learned potentials quenched from the melt and DFT then relaxed. One cell's values scatter about the glass's. Springs kept the hot anions from pairing. So fast a quench leaves more disorder than a real glass has, and the composition may really crystallise or unmix. VASP then calculated the cells in r²SCAN+rVV10 at one k-point, without spin. A cell counts as relaxed if no force is over 0.15 eV/Å. A learned potential proposes how the ions follow a strain or a field, and directions in which it slides are pinned. That can leave one cell's modulus a fifth too high. The moduli are Voigt's averages, an upper bound. Neighbours are counted within 1.32 times the cation's usual distance to its three nearest anions, and their means are over the cations. The mean bond length averages each kind of bond's median. The formation energy is from the elements' crystals and molecules, whose runs had their own cutoff and k-meshes, with no correction. The electrons' responses are plain r²SCAN's. The spectrum is of independent electrons on a finer mesh, with the empty bands raised by HSE06's shift. Tauc's line is fitted where α is 30,000 to 200,000 per cm, and no gap is given where it ends well below the cells' lowest transitions. The index is at 633 nm, from ε∞ in a finite field, with that spectrum's dispersion.", "check_against_measurements": {"summary": "Against measurements on dense films and bulk glasses of oxides and oxynitrides, this method's mean error, and its root-mean-square error in a change, were: density 1% low and 5% (45 cases); Young's modulus 18% low and 21% (29 cases); index 1% high and 3% (34 cases); dielectric constant κ 3% low and 37% (76 cases); Tauc gap 13% low and 23% (31 cases, and 1 with no value). Over amorphous materials of all sorts, they were 1% high and 2% for 50 bond lengths, and 1% high and 13% for 53 coordination numbers. No formation energy or thermal conductivity was compared.", "properties": {"density": {"bar": "met", "least_change_taken_as_resolved": "12%"}, "Young's modulus": {"bar": "missed, with an error in a change of 21% (23% among films), against a bar of 11% and 64% for predicting no change", "least_change_taken_as_resolved": "26%"}, "refractive index": {"bar": "missed, with an error in a change of 4.1% among films, against a bar of 3.5% and 19% for predicting no change", "least_change_taken_as_resolved": "7%"}, "dielectric constant κ": {"bar": "missed, with an error in a change of 37% (45% among films), against a bar of 15% and 90% for predicting no change", "least_change_taken_as_resolved": "45%"}, "Tauc gap": {"bar": "missed, with an error in a change of 23%, against a bar of 9% and 39% for predicting no change", "least_change_taken_as_resolved": "26%"}, "mean bond length": {"bar": "missed, with an error in a change of 2.7% among films, against a bar of 2% and 22% for predicting no change", "least_change_taken_as_resolved": "4%"}, "mean coordination number": {"bar": "missed, with an error in a change of 13% (15% among films), against a bar of 10% and 69% for predicting no change", "least_change_taken_as_resolved": "17%"}}}, "atoms_in_the_cell": {"Mg": 9, "N": 36, "O": 21, "Si": 33}, "density_g_per_cm3": 2.998, "youngs_modulus_gpa": 187.841, "mean_coordination": 4.262, "mean_bond_length_angstrom": 1.818, "formation_energy_ev_per_atom": -1.727, "bulk_modulus_gpa": 135.632, "shear_modulus_gpa": 74.001, "failures": [], "structure_from_the_learned_potential": {"cubic_cell_side_angstrom": 10.349, "positions_angstrom": {"Mg": [[8.823, 3.336, 5.616], [10.111, 2.088, 3.101], [10.172, 4.938, 0.301], [5.578, 1.246, 9.364], [4.645, 3.783, 4.624], [2.122, 10.062, 8.928], [2.258, 6.592, 7.227], [2.578, 5.276, 10.186], [0.541, 5.869, 3.733]], "N": [[2.296, 9.026, 0.646], [6.428, 5.562, 8.144], [1.022, 6.621, 0.304], [6.781, 9.118, 9.51], [1.101, 5.679, 5.813], [5.716, 2.083, 0.844], [9.224, 5.766, 2.051], [8.682, 0.505, 0.188], [2.391, 2.675, 8.714], [1.29, 8.316, 8.166], [1.011, 0.752, 7.338], [4.548, 7.581, 9.253], [3.139, 3.488, 6.055], [5.218, 2.954, 7.899], [2.148, 3.674, 0.924], [9.409, 3.116, 1.264], [0.56, 9.555, 5.321], [8.956, 9.774, 7.684], [3.501, 5.266, 8.295], [7.121, 10.021, 5.195], [0.322, 3.526, 6.75], [7.177, 7.535, 6.068], [5.117, 4.849, 0.14], [7.462, 3.291, 9.752], [5.111, 8.211, 4.197], [0.123, 9.95, 2.429], [5.607, 5.467, 5.431], [5.027, 9.055, 1.349], [7.973, 8.657, 1.793], [6.317, 2.312, 4.956], [8.605, 5.484, 6.087], [9.377, 7.676, 4.017], [5.32, 0.541, 3.174], [1.674, 4.216, 3.702], [3.463, 6.81, 1.19], [10.32, 5.714, 8.576]], "O": [[1.308, 0.934, 0.098], [7.505, 3.33, 7.063], [9.1, 1.278, 5.824], [1.612, 1.679, 2.477], [6.806, 0.955, 7.44], [7.14, 6.598, 3.481], [6.961, 4.181, 2.027], [4.267, 10.133, 9.004], [9.919, 2.483, 9.029], [1.358, 7.64, 2.998], [8.099, 0.886, 2.969], [3.408, 1.167, 0.985], [8.963, 3.593, 3.767], [4.838, 5.594, 2.978], [9.804, 7.652, 6.635], [2.938, 9.82, 2.962], [9.399, 8.241, 9.738], [0.899, 2.018, 4.77], [6.301, 6.874, 1.026], [3.93, 2.862, 2.906], [5.206, 8.943, 6.918]], "Si": [[10.212, 5.235, 6.961], [1.859, 7.519, 1.416], [8.886, 2.263, 10.265], [6.865, 5.885, 6.473], [8.494, 9.528, 9.316], [3.846, 8.316, 0.358], [6.096, 8.718, 5.556], [8.825, 10.181, 1.83], [6.731, 3.897, 8.377], [8.76, 7.157, 5.547], [1.886, 0.168, 1.683], [6.746, 0.916, 4.033], [4.657, 1.65, 2.02], [2.3, 2.263, 0.042], [8.041, 0.253, 6.548], [4.525, 9.387, 3.004], [5.297, 8.947, 8.536], [5.651, 6.491, 4.098], [0.186, 9.062, 7.04], [0.304, 7.266, 9.229], [8.585, 4.199, 2.326], [0.317, 8.822, 3.762], [6.298, 3.607, 0.662], [4.955, 6.001, 1.412], [0.476, 0.867, 5.739], [2.291, 3.205, 2.562], [8.415, 7.14, 2.648], [3.536, 3.605, 7.675], [6.236, 2.296, 6.609], [1.619, 3.961, 5.438], [6.559, 8.483, 0.825], [0.792, 2.353, 7.947], [4.94, 5.871, 8.978]]}}, "structure_relaxed_by_dft": {"cubic_cell_side_angstrom": 10.323, "positions_angstrom": {"Mg": [[8.802, 3.323, 5.613], [10.096, 2.112, 3.095], [10.115, 4.931, 0.3], [5.547, 1.251, 9.322], [4.641, 3.767, 4.595], [2.129, 10.021, 8.921], [2.272, 6.604, 7.178], [2.531, 5.275, 10.138], [0.509, 5.846, 3.723]], "N": [[2.29, 9.002, 0.654], [6.416, 5.555, 8.131], [0.995, 6.601, 0.319], [6.763, 9.089, 9.485], [1.103, 5.658, 5.796], [5.717, 2.065, 0.83], [9.189, 5.759, 2.053], [8.662, 0.503, 0.193], [2.394, 2.65, 8.674], [1.294, 8.287, 8.158], [1.003, 0.723, 7.316], [4.537, 7.561, 9.221], [3.145, 3.467, 6.022], [5.208, 2.957, 7.88], [2.15, 3.668, 0.901], [9.389, 3.111, 1.276], [0.589, 9.526, 5.298], [8.936, 9.761, 7.672], [3.483, 5.251, 8.262], [7.105, 9.992, 5.175], [0.333, 3.506, 6.731], [7.156, 7.521, 6.062], [5.114, 4.829, 0.131], [7.465, 3.303, 9.737], [5.073, 8.182, 4.197], [0.132, 9.915, 2.412], [5.59, 5.442, 5.425], [5.01, 9.041, 1.349], [7.943, 8.643, 1.804], [6.3, 2.312, 4.945], [8.589, 5.476, 6.083], [9.35, 7.663, 4.012], [5.308, 0.54, 3.17], [1.667, 4.208, 3.681], [3.454, 6.788, 1.166], [10.274, 5.684, 8.57]], "O": [[1.299, 0.922, 0.086], [7.5, 3.32, 7.056], [9.084, 1.27, 5.794], [1.602, 1.681, 2.457], [6.783, 0.951, 7.423], [7.109, 6.58, 3.484], [6.935, 4.156, 2.043], [4.25, 10.109, 8.987], [9.901, 2.47, 9.011], [1.365, 7.609, 3.002], [8.09, 0.895, 2.966], [3.4, 1.161, 0.97], [8.952, 3.602, 3.775], [4.804, 5.566, 2.972], [9.791, 7.652, 6.623], [2.918, 9.81, 2.961], [9.372, 8.216, 9.72], [0.915, 2.021, 4.752], [6.284, 6.855, 1.031], [3.931, 2.858, 2.883], [5.182, 8.938, 6.898]], "Si": [[10.192, 5.216, 6.953], [1.857, 7.492, 1.411], [8.869, 2.259, 10.249], [6.848, 5.871, 6.461], [8.47, 9.503, 9.296], [3.838, 8.301, 0.347], [6.069, 8.698, 5.542], [8.807, 10.157, 1.827], [6.725, 3.898, 8.367], [8.741, 7.148, 5.548], [1.874, 0.164, 1.674], [6.732, 0.92, 4.024], [4.655, 1.636, 2.004], [2.295, 2.251, 0.031], [8.022, 0.243, 6.528], [4.504, 9.365, 3.002], [5.286, 8.924, 8.513], [5.616, 6.465, 4.094], [0.206, 9.063, 7.037], [0.297, 7.24, 9.211], [8.559, 4.195, 2.332], [0.33, 8.793, 3.749], [6.286, 3.596, 0.664], [4.934, 5.971, 1.403], [0.491, 0.859, 5.708], [2.294, 3.205, 2.536], [8.377, 7.126, 2.649], [3.524, 3.597, 7.646], [6.219, 2.299, 6.596], [1.622, 3.945, 5.412], [6.537, 8.464, 0.828], [0.793, 2.33, 7.927], [4.918, 5.856, 8.948]]}}, "run_times": ["melt and quench on the learned potential PET-MAD-S 1.6 (with VASP's single points, to correct its pressure), 6 runs (99 to 102 atoms): 3,018 to 4,022 s each on 4 vCPUs (Intel Xeon).", "r²SCAN+rVV10 relaxation in VASP, 6 runs (99 to 102 atoms): 152 to 387 s each on 16 vCPUs (AMD EPYC, Intel Xeon).", "r²SCAN response to a field in VASP, 4 runs (99 to 102 atoms): 890 to 1,543 s each on 16 vCPUs (AMD EPYC, Intel Xeon).", "r²SCAN+rVV10 force constants in VASP, 4 runs (99 to 102 atoms): 345 to 666 s each on 16 vCPUs (AMD EPYC, Intel Xeon).", "r²SCAN+rVV10 elastic constants in VASP, 6 runs (99 to 102 atoms): 526 to 995 s each on 16 vCPUs (AMD EPYC, Intel Xeon).", "HSE06 levels in VASP, 4 runs (99 to 102 atoms): 74 to 169 s each on 16 vCPUs (AMD EPYC, Intel Xeon).", "r²SCAN optical spectrum in VASP, 4 runs (99 to 102 atoms): 458 to 578 s each on 16 vCPUs (AMD EPYC, Intel Xeon)."]}